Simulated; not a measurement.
{"material": "amorphous SiO₂/largely crystalline HfO₂ with an oxide layer of 75% Sr and 25% Sn", "family": "dipole layers between amorphous silica and largely crystalline hafnia", "design": {"dopant": "Sr", "codopant": "Sn", "share": 25}, "added_cations_1e14_per_cm2": {"Sn": 1.81, "Sr": 5.44}, "method": "Learned potentials made this structure. NEP89 quenched the two films, and PET-MAD relaxed them, and then, with every mass set to 25 u, melted the middle of the stack at 5000 K, held it at 3200 K for 4.5 ps, cooled it to 1400 K in 9 ps and then to 100 K, and relaxed it. r²SCAN at 500 eV (PAW, Γ point, dipole correction) then relaxed it for up to 12 steps, towards 0.12 eV/Å. Atoms tagged 0 stayed where the potentials put them, and those tagged 2 moved as one body. The undoped stacks' and crystalline oxides' values were calculated beforehand in the DFT code, with the same PAW files. A threshold shift is the vacuum step of a blank, which is the same stack with a layer of HfO₂, less this stack's.", "check_against_measurements": "This method missed its check: for six elements, differences between mean shifts were 0.32 V off, where 0.25 was allowed and predicting no change gives 0.44. That supports a large change's direction, and not its size. The other quantities are unchecked. No measured shift was compared for Sn. Measured with Sr alone, in other stacks: the most negative of five caps of unknown dose (Kirsch et al., Applied Physics Letters, 2008), whose shifts were 0.25 to 0.6 V in size (Sivasubramani et al., VLSI Symposium 2007).", "limits": "There is no silicon channel, gate metal or fixed charge, and the layer was put at the interface by hand. The potentials have no explicit long-range electrostatics. PET-MAD's energies favour large dipoles more than r²SCAN's do, so it probably exaggerates differences between layers. The slab's free faces can set its gap. The melt's height is fixed by an assumed volume for each oxide, which the added thickness mostly repeats.", "note": "This is one small glass. Its step scatters from glass to glass by 0.6 to 1.2 V, depending on the layer, so only the mean of many is a prediction. A state's shares are as the DFT code divides it among the atoms, and another division would give other shares.", "zero_of_the_shifts": "The blank only adds HfO₂ to HfO₂, which should shift nothing, yet its vacuum step lies 0.26 ± 0.05 V from that of the stack with no layer, for an unknown cause. So the zero of these shifts is unsure by about that much, and those from the blank were mostly more negative than the measured ones.", "threshold_shift_of_all_cells_V": {"mean": -0.89, "standard_error": 0.088, "cells": 121, "mean_from_the_stack_with_no_layer": -0.623}, "r2SCAN": {"vacuum_step_hafnia_less_silica_eV": -1.315, "slab_gap_eV": 3.73, "highest_filled_state_shares": {"Si": 0.0, "O": 0.93, "Hf": 0.04, "Sn": 0.0, "Sr": 0.02}, "lowest_empty_state_shares": {"Si": 0.07, "O": 0.61, "Hf": 0.01, "Sn": 0.21, "Sr": 0.1}, "threshold_shift_V": -0.463, "largest_force_left_eV_per_angstrom": 0.06, "dopants": {"Sn": {"effective_coordination_number": 4.56, "oxygen_bond_angstrom": 1.998, "share_of_its_oxygens_on_Si": 0.8, "share_of_its_oxygens_on_Hf": 0.1}, "Sr": {"effective_coordination_number": 4.81, "oxygen_bond_angstrom": 2.522, "share_of_its_oxygens_on_Si": 0.48, "share_of_its_oxygens_on_Hf": 0.61}}, "Si_O_Si_bridges": 39, "oxygens_on_one_Si": 18, "O_O_bonds": 0}, "structure_from_the_learned_potentials": {"cell_angstrom": [10.5, 10.5, 29.0], "elements": "Si O O Si O O O O O O O O O O Si O O O O Si O Si O Si O O O Si O O Si O Si Si O O O O O Si O O Si Si Si Si Si O O O O O O Si Si O O O Si Si Si Si O O O O O O Si Si O O O O O Hf O O Hf Hf O O O Hf Hf O Hf O Hf O O Hf O O O O O O O O O O Hf Hf O Hf O Hf Hf Hf O O Hf O O O O O O O O Hf O O O O O O Hf O O Hf O Hf Hf O Hf O Hf Hf Hf O O O O O Sn Sr Sr Sr O O Sr O O Sr O Sr Sn O O O", "tags": "011000001100101101111111010100100110011011101011111001101100001100000110122221121212221222111222221221211121111121112211121121211222111122212122111111111111111111", "positions_angstrom": [[5.218, 5.362, 7.854], [2.396, 9.568, 12.124], [0.657, 4.18, 9.468], [4.324, 3.213, 5.965], [1.137, 1.319, 5.781], [6.629, 0.207, 5.983], [0.399, 10.289, 7.935], [4.559, 6.758, 7.295], [0.734, 1.613, 9.789], [8.686, 1.669, 10.629], [2.836, 3.386, 5.323], [2.194, 7.564, 6.511], [0.779, 8.671, 10.057], [7.838, 1.337, 8.101], [1.599, 2.829, 9.21], [2.488, 2.388, 14.261], [4.456, 1.588, 6.094], [8.771, 9.069, 9.307], [7.654, 7.426, 11.097], [7.035, 10.149, 12.89], [5.285, 5.415, 9.441], [4.637, 9.689, 9.269], [6.105, 2.378, 9.766], [8.425, 6.018, 11.3], [0.028, 6.51, 5.363], [10.43, 0.025, 11.735], [10.154, 7.907, 7.516], [0.948, 9.226, 11.627], [5.563, 3.87, 5.089], [4.366, 4.037, 7.388], [10.258, 1.534, 11.11], [4.326, 9.26, 6.142], [7.028, 4.199, 5.791], [9.654, 4.696, 8.938], [0.309, 8.072, 12.628], [3.38, 8.829, 8.507], [7.637, 2.713, 5.999], [5.921, 8.722, 9.607], [6.907, 8.677, 13.642], [1.472, 2.885, 6.06], [4.635, 2.955, 11.71], [9.407, 5.901, 12.589], [7.46, 8.796, 10.243], [0.607, 7.782, 6.193], [3.573, 3.21, 15.145], [0.201, 0.11, 6.314], [10.348, 6.835, 13.543], [7.352, 4.841, 11.576], [0.284, 2.614, 12.159], [9.383, 7.261, 14.783], [7.014, 0.142, 16.082], [1.792, 2.91, 7.651], [9.182, 0.542, 6.002], [6.988, 9.505, 17.26], [7.74, 2.226, 9.437], [9.522, 5.233, 7.412], [9.328, 5.885, 9.967], [4.339, 0.386, 10.413], [10.381, 8.952, 8.748], [7.81, 1.194, 6.499], [5.103, 0.162, 6.535], [3.623, 8.076, 7.082], [8.438, 3.639, 9.066], [5.89, 0.685, 13.322], [5.194, 0.178, 8.143], [0.514, 9.245, 5.478], [6.644, 5.122, 7.086], [0.252, 3.848, 5.586], [9.777, 5.136, 5.825], [4.57, 2.023, 10.354], [3.954, 8.835, 15.497], [8.309, 4.967, 5.103], [7.158, 3.056, 16.629], [5.348, 8.518, 22.086], [5.349, 5.799, 21.902], [1.851, 7.053, 23.484], [1.85, 5.8, 21.902], [1.955, 7.156, 16.764], [8.656, 6.06, 19.822], [5.346, 1.798, 23.475], [7.108, 9.797, 20.368], [3.596, 0.505, 23.84], [4.859, 6.728, 17.41], [7.097, 9.635, 22.372], [0.098, 4.39, 22.389], [1.845, 3.273, 22.093], [1.734, 6.168, 19.857], [7.094, 2.945, 23.909], [8.844, 1.798, 23.478], [8.847, 3.276, 22.097], [3.37, 4.83, 14.825], [6.886, 1.848, 14.954], [3.063, 3.305, 16.696], [7.097, 8.199, 23.906], [1.841, 0.549, 21.889], [8.852, 5.804, 21.908], [8.844, 0.551, 21.889], [1.85, 8.52, 22.086], [8.348, 2.899, 14.302], [0.095, 2.944, 23.911], [5.346, 0.547, 21.888], [10.104, 9.97, 15.62], [3.597, 4.388, 22.382], [2.034, 0.428, 19.624], [1.837, 4.917, 18.243], [7.221, 3.35, 18.553], [3.599, 8.201, 23.904], [3.402, 3.386, 18.678], [3.581, 8.314, 17.319], [1.824, 5.305, 16.084], [6.966, 6.981, 19.447], [3.454, 4.693, 20.24], [5.348, 7.051, 23.485], [0.236, 4.073, 16.394], [7.382, 8.155, 16.426], [5.303, 4.207, 18.491], [7.094, 0.503, 23.845], [3.601, 5.756, 23.857], [3.606, 9.796, 20.323], [1.515, 2.299, 18.935], [9.157, 2.262, 18.828], [3.598, 9.636, 22.368], [7.309, 4.503, 20.291], [4.333, 5.802, 12.444], [7.098, 5.756, 23.862], [6.777, 1.597, 19.389], [8.848, 8.522, 22.094], [0.091, 10.24, 20.01], [0.058, 3.65, 18.427], [5.348, 3.272, 22.09], [0.106, 5.757, 23.865], [1.844, 1.798, 23.476], [0.098, 4.6, 20.237], [5.363, 0.183, 19.786], [5.16, 6.125, 19.302], [8.775, 4.86, 18.161], [0.099, 9.638, 22.37], [0.093, 0.503, 23.845], [8.85, 7.055, 23.49], [8.664, 0.502, 19.737], [7.097, 4.39, 22.387], [0.97, 5.849, 14.194], [3.595, 2.945, 23.906], [0.102, 8.201, 23.904], [3.37, 7.225, 19.428], [8.33, 9.832, 18.155], [8.494, 9.091, 14.958], [0.079, 8.749, 17.583], [3.604, 0.136, 13.8], [5.07, 7.026, 14.476], [7.263, 9.997, 11.309], [3.14, 2.716, 9.787], [10.402, 1.589, 14.331], [8.338, 0.252, 13.69], [2.245, 9.788, 18.029], [2.165, 4.235, 12.514], [5.535, 9.532, 18.049], [8.582, 4.846, 15.571], [5.436, 4.777, 11.277], [10.467, 7.086, 19.467], [5.04, 2.65, 14.935], [3.934, 1.591, 19.303]]}, "structure_after_r2SCAN": {"cell_angstrom": [10.5, 10.5, 29.0], "elements": "Si O O Si O O O O O O O O O O Si O O O O Si O Si O Si O O O Si O O Si O Si Si O O O O O Si O O Si Si Si Si Si O O O O O O Si Si O O O Si Si Si Si O O O O O O Si Si O O O O O Hf O O Hf Hf O O O Hf Hf O Hf O Hf O O Hf O O O O O O O O O O Hf Hf O Hf O Hf Hf Hf O O Hf O O O O O O O O Hf O O O O O O Hf O O Hf O Hf Hf O Hf O Hf Hf Hf O O O O O Sn Sr Sr Sr O O Sr O O Sr O Sr Sn O O O", "tags": "011000001100101101111111010100100110011011101011111001101100001100000110122221121212221222111222221221211121111121112211121121211222111122212122111111111111111111", "positions_angstrom": [[5.218, 5.362, 7.854], [2.314, 9.563, 12.158], [0.604, 4.176, 9.464], [4.324, 3.213, 5.965], [1.137, 1.319, 5.781], [6.629, 0.207, 5.983], [0.399, 10.289, 7.935], [4.559, 6.758, 7.295], [0.682, 1.629, 9.799], [8.621, 1.682, 10.628], [2.836, 3.386, 5.323], [2.194, 7.564, 6.511], [0.748, 8.668, 10.077], [7.838, 1.337, 8.101], [1.562, 2.832, 9.209], [2.226, 2.5, 14.273], [4.456, 1.588, 6.094], [8.761, 9.095, 9.306], [7.646, 7.485, 11.119], [6.843, 10.22, 12.85], [5.279, 5.427, 9.439], [4.625, 9.697, 9.267], [6.061, 2.366, 9.737], [8.354, 6.043, 11.272], [0.028, 6.51, 5.363], [10.356, 0.042, 11.724], [10.154, 7.907, 7.516], [0.867, 9.244, 11.645], [5.563, 3.87, 5.089], [4.366, 4.037, 7.388], [10.186, 1.551, 11.106], [4.326, 9.26, 6.142], [7.028, 4.199, 5.791], [9.604, 4.693, 8.935], [0.177, 8.131, 12.658], [3.38, 8.829, 8.507], [7.637, 2.713, 5.999], [5.906, 8.726, 9.598], [6.657, 8.756, 13.607], [1.472, 2.885, 6.06], [4.605, 2.974, 11.693], [9.376, 5.902, 12.527], [7.442, 8.838, 10.24], [0.607, 7.782, 6.193], [3.326, 3.3, 15.153], [0.201, 0.11, 6.314], [10.167, 6.897, 13.546], [7.249, 4.908, 11.589], [0.161, 2.635, 12.171], [9.091, 7.304, 14.699], [6.718, 0.216, 16.07], [1.792, 2.91, 7.651], [9.182, 0.542, 6.002], [6.682, 9.571, 17.239], [7.69, 2.233, 9.426], [9.522, 5.233, 7.412], [9.248, 5.897, 9.935], [4.294, 0.388, 10.399], [10.381, 8.952, 8.748], [7.81, 1.194, 6.499], [5.103, 0.162, 6.535], [3.623, 8.076, 7.082], [8.381, 3.649, 9.057], [5.69, 0.76, 13.253], [5.194, 0.178, 8.143], [0.514, 9.245, 5.478], [6.644, 5.122, 7.086], [0.252, 3.848, 5.586], [9.777, 5.136, 5.825], [4.534, 2.029, 10.35], [3.674, 8.878, 15.523], [8.309, 4.967, 5.103], [6.854, 3.125, 16.61], [5.002, 8.583, 22.093], [5.003, 5.864, 21.909], [1.506, 7.118, 23.491], [1.504, 5.865, 21.909], [1.658, 7.194, 16.821], [8.332, 6.102, 19.83], [5.0, 1.863, 23.482], [6.77, 9.861, 20.374], [3.25, 0.57, 23.847], [4.54, 6.772, 17.443], [6.751, 9.7, 22.379], [-0.248, 4.456, 22.396], [1.5, 3.338, 22.1], [1.415, 6.22, 19.871], [6.749, 3.01, 23.916], [8.499, 1.863, 23.485], [8.502, 3.341, 22.104], [3.158, 4.922, 14.84], [6.634, 1.915, 14.929], [2.799, 3.404, 16.699], [6.751, 8.264, 23.913], [1.496, 0.614, 21.896], [8.506, 5.869, 21.915], [8.499, 0.616, 21.896], [1.504, 8.585, 22.092], [8.102, 2.974, 14.304], [-0.25, 3.009, 23.918], [5.0, 0.612, 21.895], [9.826, 9.998, 15.634], [3.252, 4.453, 22.389], [1.708, 0.487, 19.631], [1.521, 4.96, 18.266], [6.902, 3.403, 18.543], [3.254, 8.266, 23.912], [3.08, 3.434, 18.7], [3.28, 8.367, 17.336], [1.576, 5.343, 16.127], [6.643, 7.028, 19.466], [3.118, 4.736, 20.258], [5.003, 7.116, 23.492], [-0.038, 4.123, 16.4], [7.082, 8.224, 16.397], [4.98, 4.246, 18.511], [6.749, 0.568, 23.852], [3.255, 5.821, 23.864], [3.276, 9.855, 20.33], [1.189, 2.346, 18.915], [8.829, 2.317, 18.824], [3.253, 9.701, 22.375], [6.977, 4.55, 20.289], [4.185, 5.811, 12.421], [6.753, 5.822, 23.869], [6.446, 1.65, 19.37], [8.503, 8.587, 22.101], [-0.245, 10.305, 20.004], [-0.262, 3.702, 18.435], [5.002, 3.337, 22.097], [-0.24, 5.822, 23.872], [1.499, 1.863, 23.484], [-0.241, 4.652, 20.242], [5.032, 0.239, 19.788], [4.841, 6.157, 19.333], [8.459, 4.916, 18.158], [-0.246, 9.703, 22.377], [-0.253, 0.568, 23.852], [8.505, 7.12, 23.497], [8.325, 0.561, 19.741], [6.752, 4.455, 22.394], [0.766, 5.94, 14.27], [3.25, 3.01, 23.913], [-0.243, 8.266, 23.911], [3.061, 7.267, 19.476], [8.01, 9.892, 18.152], [8.225, 9.138, 14.943], [-0.226, 8.806, 17.625], [3.414, 0.233, 13.845], [4.82, 7.086, 14.48], [7.189, 10.045, 11.292], [3.097, 2.709, 9.788], [10.174, 1.679, 14.367], [8.121, 0.308, 13.698], [1.93, 9.839, 18.046], [1.942, 4.338, 12.532], [5.23, 9.601, 18.033], [8.313, 4.917, 15.585], [5.334, 4.811, 11.285], [10.142, 7.135, 19.484], [4.762, 2.67, 14.926], [3.596, 1.642, 19.314]]}, "run_times": ["melt and quench of 2 cells with the learned potential PET-MAD, 64 runs (162 atoms): 2,131 to 4,715 s each on 4 vCPUs (AMD EPYC, Intel Xeon).", "r²SCAN relaxation, 127 runs (162 atoms): 116 to 2,075 s each on 16 vCPUs (AMD EPYC, Intel Xeon).", "HSE06 single point, 3 runs (162 atoms): 518 to 958 s each on 16 vCPUs (AMD EPYC)."]}